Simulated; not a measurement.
{"material": "amorphous Hf₂La₂O₇ on Si₃Ge", "family": "amorphous insulators on silicon, germanium and other cubic channels", "design": {"channel": "Si3Ge", "host": "Hf", "guest": "La", "share": 0.5, "nitrogen": 0}, "what": "one periodic stack of amorphous Hf₂La₂O₇ and Si₃Ge(001), with two interfaces", "formula": "Hf20La20Ge24O86Si64", "method": "A stack is periodic, with two abrupt interfaces on Si₃Ge(001), and has no native oxide, interlayer, hydrogen or fixed charge. The insulator has just enough extra anions to take the electrons of the faces' cut bonds. The channel is an unstrained, ordered cell of eight atoms, and not a random alloy. The insulator was melted and quenched between the faces by the learned potential PET-MAD, with every mass set to 25 u, under restraints that keep the channel whole, its back bonds free of anions, the anions apart and the film unpolarised. Then r²SCAN relaxed it for up to about eight steps at one k-point, with the channel's inner planes held, and lined up the two sides by the potentials at their atoms. The insulator's edges are medians over 6 cells of the glass alone, which PET-MAD quenched and r²SCAN relaxed. They are from PBE0 with 1/ε∞ of exact exchange, in one snapshot of PET-MAD's zero-point and 300 K vibrations. The channel's edges are HSE06's at r²SCAN's lattice, with the valence edge raised as spin–orbit coupling raises r²SCAN's. The code is our DFT code, but for the channel's lattice and spin–orbit shift and the glass's ε∞, which are VASP's.", "check_against_measurements": {"summary": "This method failed its check, against internal photoemission from one group on 12 channels and photoemission from seven groups on silicon. Between channels, a change in the insulator's conduction edge over the channel's valence edge was 0.68 eV off (root mean square), where 0.5 was allowed and predicting no change gives 0.70. A change of insulator was 0.69 eV off for electrons, against 0.64, and 0.87 for holes, against 0.92. Without silica, both were about twice as far off as predicting no change. Against internal photoemission, the conduction edges of insulators other than silica lay 0.5 eV too low on silicon, on average, and 0.5 eV too high on germanium. Barriers for holes were 0.7 eV too high on average, and Al₂O₃'s and HfO₂'s on silicon 0.9 to 2.3 eV too high. Nine of the alloy channels weren't compared, SiGe among them. The channel's gap, which the barrier for electrons subtracts, is unchecked, as are the density, the permittivity and the bonds.", "properties": {}}, "caveats": ["The potential feels no long-range field, and it sets where the ions near the interface end up, and so the interface's dipole. Melting eight pairs again in r²SCAN moved their mean barriers by up to 0.7 eV, and the standard errors leave that out.", "A stack has a gap if r²SCAN gives it over 0.3 eV at its one k-point. The others are averaged in, and the mean is unsound if they are the majority.", "By our own rule, a cell is partly crystallised if its cations' strongest Bragg peak is over half a perfect crystal's. Glassy ones have 0.15 to 0.4 of it, and some lie between.", "The hybrid's gaps of these glasses can miss those of real films by about 2 eV either way. Silica's is 9.9 eV against a measured 8.9 (Afanas'ev and Stesmans, 2000)."], "against_photoemission": "This very pair wasn't compared. In the check's Al₂Hf₂O₇ on Si, the insulator's conduction edge over the channel's valence edge is 0.76 eV below one group's measured value, and the barrier for holes is 1.77 eV above one group's measured value. In the check's AlLaO₃ on Si, the insulator's conduction edge over the channel's valence edge is within 0.1 eV of one group's measured value, and the barrier for holes is 0.36 eV above what follows from that group's gap of the insulator. In the check's HfO₂ on Si, the insulator's conduction edge over the channel's valence edge is 0.65 eV below the median of 3 series of measurements (whose values span 0.1 eV), and the barrier for holes is 1.12 eV above the median of 6 series of measurements (whose values span 0.6 eV). In the check's Hf₀.₇Si₀.₃O₂ on Si, the insulator's conduction edge over the channel's valence edge is 0.37 eV below the median of 2 series of measurements (whose values span 0.5 eV), and the barrier for holes is 1.20 eV above the median of 2 series of measurements (whose values span 0.6 eV). In the check's Hf₀.₉Si₀.₁O₂ on Si, the insulator's conduction edge over the channel's valence edge is 0.25 eV below one group's measured value, and the barrier for holes is 0.63 eV above one group's measured value. In the check's LaLuO₃ on Si, the insulator's conduction edge over the channel's valence edge is 0.12 eV below one group's measured value, and the barrier for holes is 0.21 eV above what follows from that group's gap of the insulator. In the check's LaScO₃ on Si, the insulator's conduction edge over the channel's valence edge is 0.18 eV below one group's measured value, and the barrier for holes is within 0.1 eV of what follows from that group's gap of the insulator. This design may miss by another amount.", "this_stack": {"electron_barrier_ev": 1.735, "hole_barrier_ev": 3.118, "r2scan_gap_at_one_k_point_ev": 1.2}, "mean_of_all_stacks": {"electron_barrier_ev": 1.914, "hole_barrier_ev": 2.938, "percent_with_a_gap": 90.0}, "partly_crystallised": false, "strongest_bragg_peak_of_the_cations": 0.417, "mean_atom_of_the_channel_faces": {"bonds_to_insulator_anions": 2.0, "bonds_to_insulator_cations": 0.0, "bonds_along_the_face": 0.0, "share_with_under_four_bonds": 0.0}, "largest_force_left_ev_angstrom": 0.077, "quench_ps": 13.8, "structure_from_learned_potential": {"lattice_angstrom": [[10.99, 0.0, 0.0], [0.0, 10.99, 0.0], [0.0, 0.0, 31.079]], "sites_fractional": [["Si", 0.9688, 0.9789, 0.4434], ["Si", 0.2679, 0.2763, 0.4465], ["Si", 0.0282, 0.5112, 0.4451], ["Si", 0.2323, 0.7214, 0.4439], ["Si", 0.5231, 0.0153, 0.4439], ["Si", 0.7335, 0.2257, 0.442], ["Si", 0.47, 0.4857, 0.4383], ["Si", 0.7714, 0.7608, 0.4397], ["Ge", 0.1258, 0.3695, 0.3988], ["Si", 0.3745, 0.1266, 0.4039], ["Ge", 0.123, 0.8727, 0.4031], ["Si", 0.369, 0.6265, 0.3954], ["Ge", 0.6209, 0.3711, 0.3998], ["Si", 0.8773, 0.1256, 0.3982], ["Ge", 0.6197, 0.8666, 0.3984], ["Si", 0.8825, 0.6178, 0.4003], ["Si", 0.9994, 0.2484, 0.354], ["Ge", 0.2504, 0.0006, 0.3571], ["Si", 0.0007, 0.7481, 0.355], ["Ge", 0.247, 0.4977, 0.352], ["Si", 0.4956, 0.2459, 0.3548], ["Ge", 0.7492, 0.9994, 0.3536], ["Si", 0.4968, 0.7473, 0.3528], ["Ge", 0.7509, 0.4988, 0.3551], ["Si", 0.1236, 0.1264, 0.3094], ["Si", 0.3764, 0.3736, 0.3094], ["Si", 0.1236, 0.6264, 0.3094], ["Si", 0.3764, 0.8736, 0.3094], ["Si", 0.6236, 0.1264, 0.3094], ["Si", 0.8764, 0.3736, 0.3094], ["Si", 0.6236, 0.6264, 0.3094], ["Si", 0.8764, 0.8736, 0.3094], ["Si", 0.9986, 0.0014, 0.2662], ["Si", 0.2514, 0.2486, 0.2662], ["Si", 0.9986, 0.5014, 0.2662], ["Si", 0.2514, 0.7486, 0.2662], ["Si", 0.4986, 0.0014, 0.2662], ["Si", 0.7514, 0.2486, 0.2662], ["Si", 0.4986, 0.5014, 0.2662], ["Si", 0.7514, 0.7486, 0.2662], ["Ge", 0.1236, 0.3736, 0.222], ["Si", 0.3764, 0.1264, 0.222], ["Ge", 0.1236, 0.8736, 0.222], ["Si", 0.3764, 0.6264, 0.222], ["Ge", 0.6236, 0.3736, 0.222], ["Si", 0.8764, 0.1264, 0.222], ["Ge", 0.6236, 0.8736, 0.222], ["Si", 0.8764, 0.6264, 0.222], ["Si", 0.9986, 0.2486, 0.1768], ["Ge", 0.2514, 0.0014, 0.1768], ["Si", 0.9986, 0.7486, 0.1768], ["Ge", 0.2514, 0.5014, 0.1768], ["Si", 0.4986, 0.2486, 0.1768], ["Ge", 0.7514, 0.0014, 0.1768], ["Si", 0.4986, 0.7486, 0.1768], ["Ge", 0.7514, 0.5014, 0.1768], ["Si", 0.1236, 0.1264, 0.1326], ["Si", 0.3764, 0.3736, 0.1326], ["Si", 0.1236, 0.6264, 0.1326], ["Si", 0.3764, 0.8736, 0.1326], ["Si", 0.6236, 0.1264, 0.1326], ["Si", 0.8764, 0.3736, 0.1326], ["Si", 0.6236, 0.6264, 0.1326], ["Si", 0.8764, 0.8736, 0.1326], ["Si", 0.9951, 0.0051, 0.0876], ["Si", 0.2525, 0.2479, 0.0891], ["Si", 0.004, 0.4979, 0.0884], ["Si", 0.2504, 0.7495, 0.0885], ["Si", 0.4977, 0.0029, 0.0882], ["Si", 0.7541, 0.2456, 0.0871], ["Si", 0.5004, 0.4997, 0.0916], ["Si", 0.7553, 0.7476, 0.0903], ["Ge", 0.1274, 0.3693, 0.043], ["Si", 0.3789, 0.1323, 0.0433], ["Ge", 0.1204, 0.8746, 0.0451], ["Si", 0.3819, 0.6231, 0.0473], ["Ge", 0.6199, 0.3722, 0.0472], ["Si", 0.8797, 0.1313, 0.0379], ["Ge", 0.6251, 0.8709, 0.0471], ["Si", 0.8902, 0.633, 0.0464], ["Si", 0.0317, 0.2343, 0.9929], ["Ge", 0.2361, 0.0141, 0.0009], ["Si", 0.9858, 0.7708, 0.9971], ["Ge", 0.2768, 0.4839, 0.0007], ["Si", 0.4846, 0.2738, 0.9989], ["Ge", 0.7626, 0.9731, 0.9975], ["Si", 0.5286, 0.7193, 0.0051], ["Ge", 0.7445, 0.5171, 0.0083], ["O", 0.0075, 0.453, 0.4925], ["O", 0.4916, 0.465, 0.5838], ["O", 0.9653, 0.2747, 0.6481], ["O", 0.8683, 0.499, 0.6541], ["O", 0.158, 0.4942, 0.8053], ["Hf", 0.1162, 0.3653, 0.5368], ["O", 0.7523, 0.4902, 0.5728], ["O", 0.2144, 0.2728, 0.5887], ["O", 0.6153, 0.727, 0.5747], ["O", 0.6254, 0.5625, 0.7179], ["O", 0.9543, 0.4588, 0.8642], ["Hf", 0.1908, 0.3644, 0.7587], ["O", 0.7004, 0.2664, 0.7565], ["O", 0.1173, 0.1161, 0.9794], ["Hf", 0.8668, 0.3644, 0.5998], ["O", 0.7299, 0.2328, 0.5892], ["La", 0.5087, 0.7516, 0.5092], ["Hf", 0.3348, 0.1602, 0.853], ["La", 0.8265, 0.689, 0.5509], ["O", 0.4151, 0.9481, 0.6603], ["Hf", 0.9989, 0.9479, 0.5502], ["O", 0.0355, 0.7736, 0.5469], ["O", 0.0173, 0.4873, 0.5854], ["O", 0.5332, 0.7303, 0.7854], ["O", 0.5668, 0.2196, 0.9618], ["O", 0.2323, 0.5458, 0.6305], ["O", 0.9954, 0.0258, 0.4915], ["O", 0.8186, 0.904, 0.5508], ["Hf", 0.0398, 0.1345, 0.9015], ["La", 0.8688, 0.2678, 0.8213], ["O", 0.8636, 0.1583, 0.8887], ["O", 0.4243, 0.7738, 0.8651], ["La", 0.2192, 0.6814, 0.5609], ["Hf", 0.5176, 0.8445, 0.6166], ["O", 0.4788, 0.0397, 0.8741], ["O", 0.429, 0.4545, 0.6666], ["La", 0.641, 0.7796, 0.9106], ["O", 0.4786, 0.2677, 0.8654], ["O", 0.5116, 0.201, 0.5352], ["Hf", 0.3114, 0.5816, 0.6912], ["O", 0.723, 0.7114, 0.4861], ["O", 0.3766, 0.3778, 0.4543], ["O", 0.0513, 0.7314, 0.9525], ["La", 0.3407, 0.6311, 0.8074], ["La", 0.1803, 0.8739, 0.6808], ["O", 0.1532, 0.0399, 0.5645], ["O", 0.1283, 0.6932, 0.867], ["O", 0.6666, 0.8924, 0.846], ["O", 0.6946, 0.9741, 0.9457], ["O", 0.7346, 0.9083, 0.7376], ["La", 0.3635, 0.0862, 0.5651], ["Hf", 0.3469, 0.1187, 0.687], ["Hf", 0.5303, 0.438, 0.8642], ["Hf", 0.6735, 0.0889, 0.7431], ["O", 0.8463, 0.6859, 0.8893], ["La", 0.9789, 0.6081, 0.8073], ["O", 0.2318, 0.5468, 0.9509], ["O", 0.872, 0.8559, 0.9814], ["O", 0.6403, 0.1076, 0.4515], ["Hf", 0.7965, 0.8915, 0.8016], ["O", 0.0565, 0.9575, 0.9054], ["O", 0.2944, 0.2763, 0.7124], ["Hf", 0.0445, 0.5524, 0.6479], ["O", 0.1986, 0.0817, 0.6512], ["O", 0.3436, 0.493, 0.7477], ["O", 0.4307, 0.221, 0.6276], ["Hf", 0.3447, 0.3985, 0.6092], ["O", 0.5278, 0.1529, 0.703], ["O", 0.6666, 0.3445, 0.6641], ["O", 0.1264, 0.51, 0.7054], ["Hf", 0.9974, 0.7954, 0.8907], ["La", 0.167, 0.4351, 0.8907], ["La", 0.6946, 0.0768, 0.5345], ["O", 0.6314, 0.5727, 0.8915], ["O", 0.5453, 0.4792, 0.8032], ["La", 0.6514, 0.1459, 0.9017], ["O", 0.0267, 0.2831, 0.7562], ["La", 0.5129, 0.827, 0.7193], ["O", 0.5199, 0.5465, 0.4824], ["O", 0.0134, 0.2896, 0.9449], ["O", 0.4748, 0.7641, 0.9594], ["La", 0.1163, 0.0389, 0.7811], ["O", 0.5003, 0.9646, 0.4927], ["O", 0.2877, 0.9419, 0.9553], ["O", 0.8029, 0.7151, 0.7837], ["O", 0.5359, 0.9996, 0.7736], ["O", 0.362, 0.5084, 0.8683], ["O", 0.7463, 0.0979, 0.6806], ["O", 0.0526, 0.1575, 0.8379], ["O", 0.3833, 0.8313, 0.5707], ["La", 0.8548, 0.3499, 0.7114], ["O", 0.8238, 0.4788, 0.7798], ["La", 0.8489, 0.9066, 0.6726], ["O", 0.8646, 0.8728, 0.4503], ["Hf", 0.4745, 0.9177, 0.829], ["O", 0.581, 0.0176, 0.5985], ["O", 0.2763, 0.2513, 0.8006], ["La", 0.6176, 0.5576, 0.6392], ["O", 0.7607, 0.2656, 0.4911], ["O", 0.2991, 0.7341, 0.7278], ["O", 0.9806, 0.2569, 0.5629], ["O", 0.2048, 0.2555, 0.4932], ["O", 0.9595, 0.8546, 0.8277], ["Hf", 0.6184, 0.181, 0.6401], ["Hf", 0.8036, 0.5001, 0.8993], ["O", 0.1268, 0.6207, 0.4546], ["La", 0.6021, 0.3858, 0.5276], ["O", 0.8099, 0.0737, 0.7909], ["Hf", 0.6712, 0.5934, 0.7762], ["O", 0.9623, 0.0089, 0.6135], ["O", 0.0375, 0.7277, 0.6451], ["O", 0.6427, 0.6347, 0.9875], ["O", 0.8097, 0.4635, 0.96], ["O", 0.3858, 0.3726, 0.9806], ["O", 0.7114, 0.3603, 0.8707], ["O", 0.2168, 0.2203, 0.8957], ["O", 0.6585, 0.8028, 0.6586], ["O", 0.4362, 0.6974, 0.6554], ["Hf", 0.074, 0.1563, 0.6132], ["O", 0.2728, 0.0094, 0.7305], ["La", 0.2852, 0.7589, 0.9255], ["La", 0.5075, 0.3593, 0.7309], ["O", 0.2947, 0.7475, 0.4903], ["O", 0.0192, 0.9261, 0.721], ["O", 0.2571, 0.4777, 0.5499], ["O", 0.3001, 0.9928, 0.8231]]}, "structure_after_r2scan": {"lattice_angstrom": [[10.99, 0.0, 0.0], [0.0, 10.99, 0.0], [0.0, 0.0, 31.079]], "sites_fractional": [["Si", 0.9673, 0.9818, 0.4419], ["Si", 0.2684, 0.2801, 0.4459], ["Si", 0.0282, 0.5174, 0.4438], ["Si", 0.2325, 0.7249, 0.4412], ["Si", 0.5235, 0.0191, 0.4427], ["Si", 0.7316, 0.2301, 0.4408], ["Si", 0.4686, 0.4898, 0.4369], ["Si", 0.7713, 0.7642, 0.4386], ["Ge", 0.124, 0.3716, 0.3989], ["Si", 0.3738, 0.1291, 0.4038], ["Ge", 0.1221, 0.8764, 0.4022], ["Si", 0.368, 0.6282, 0.3939], ["Ge", 0.6198, 0.3752, 0.3994], ["Si", 0.8764, 0.1297, 0.3979], ["Ge", 0.6179, 0.8678, 0.3982], ["Si", 0.882, 0.6213, 0.3997], ["Si", 0.9999, 0.2494, 0.3533], ["Ge", 0.2515, 0.0022, 0.3562], ["Si", 0.0015, 0.7494, 0.3543], ["Ge", 0.2463, 0.4971, 0.3514], ["Si", 0.4963, 0.2472, 0.3546], ["Ge", 0.7495, 0.0006, 0.3535], ["Si", 0.4971, 0.7479, 0.352], ["Ge", 0.7518, 0.5003, 0.3546], ["Si", 0.1236, 0.1264, 0.3094], ["Si", 0.3764, 0.3736, 0.3094], ["Si", 0.1236, 0.6264, 0.3094], ["Si", 0.3764, 0.8736, 0.3094], ["Si", 0.6236, 0.1264, 0.3094], ["Si", 0.8764, 0.3736, 0.3094], ["Si", 0.6236, 0.6264, 0.3094], ["Si", 0.8764, 0.8736, 0.3094], ["Si", 0.9986, 0.0014, 0.2662], ["Si", 0.2514, 0.2486, 0.2662], ["Si", 0.9986, 0.5014, 0.2662], ["Si", 0.2514, 0.7486, 0.2662], ["Si", 0.4986, 0.0014, 0.2662], ["Si", 0.7514, 0.2486, 0.2662], ["Si", 0.4986, 0.5014, 0.2662], ["Si", 0.7514, 0.7486, 0.2662], ["Ge", 0.1236, 0.3736, 0.222], ["Si", 0.3764, 0.1264, 0.222], ["Ge", 0.1236, 0.8736, 0.222], ["Si", 0.3764, 0.6264, 0.222], ["Ge", 0.6236, 0.3736, 0.222], ["Si", 0.8764, 0.1264, 0.222], ["Ge", 0.6236, 0.8736, 0.222], ["Si", 0.8764, 0.6264, 0.222], ["Si", 0.9986, 0.2486, 0.1768], ["Ge", 0.2514, 0.0014, 0.1768], ["Si", 0.9986, 0.7486, 0.1768], ["Ge", 0.2514, 0.5014, 0.1768], ["Si", 0.4986, 0.2486, 0.1768], ["Ge", 0.7514, 0.0014, 0.1768], ["Si", 0.4986, 0.7486, 0.1768], ["Ge", 0.7514, 0.5014, 0.1768], ["Si", 0.1236, 0.1264, 0.1326], ["Si", 0.3764, 0.3736, 0.1326], ["Si", 0.1236, 0.6264, 0.1326], ["Si", 0.3764, 0.8736, 0.1326], ["Si", 0.6236, 0.1264, 0.1326], ["Si", 0.8764, 0.3736, 0.1326], ["Si", 0.6236, 0.6264, 0.1326], ["Si", 0.8764, 0.8736, 0.1326], ["Si", 0.995, 0.0044, 0.0879], ["Si", 0.2504, 0.249, 0.0892], ["Si", 0.0028, 0.4991, 0.0885], ["Si", 0.2495, 0.75, 0.0887], ["Si", 0.4969, 0.003, 0.0886], ["Si", 0.7528, 0.2468, 0.0878], ["Si", 0.4992, 0.5012, 0.0918], ["Si", 0.7538, 0.7491, 0.09], ["Ge", 0.1243, 0.3707, 0.0427], ["Si", 0.3758, 0.1304, 0.044], ["Ge", 0.121, 0.8752, 0.045], ["Si", 0.3787, 0.6235, 0.0471], ["Ge", 0.6203, 0.3746, 0.048], ["Si", 0.8763, 0.1299, 0.0388], ["Ge", 0.6217, 0.8716, 0.0467], ["Si", 0.8886, 0.6334, 0.0459], ["Si", 0.0271, 0.2312, 0.9949], ["Ge", 0.2349, 0.0144, 0.0001], ["Si", 0.9842, 0.7736, 0.9979], ["Ge", 0.2752, 0.4824, 0.0006], ["Si", 0.4824, 0.2743, 0.0022], ["Ge", 0.7606, 0.9738, 0.9979], ["Si", 0.5251, 0.7201, 0.005], ["Ge", 0.7414, 0.5196, 0.0085], ["O", 0.0047, 0.4595, 0.4913], ["O", 0.4864, 0.4727, 0.582], ["O", 0.958, 0.2771, 0.6463], ["O", 0.8639, 0.5013, 0.653], ["O", 0.1465, 0.5081, 0.8024], ["Hf", 0.1122, 0.3697, 0.5353], ["O", 0.7489, 0.4975, 0.5718], ["O", 0.2082, 0.2818, 0.5881], ["O", 0.6119, 0.7353, 0.5732], ["O", 0.6143, 0.5763, 0.7167], ["O", 0.9423, 0.4664, 0.8641], ["Hf", 0.1856, 0.3762, 0.7571], ["O", 0.6934, 0.2707, 0.7557], ["O", 0.1161, 0.1174, 0.9809], ["Hf", 0.864, 0.3704, 0.5981], ["O", 0.723, 0.2419, 0.5879], ["La", 0.5099, 0.7585, 0.5075], ["Hf", 0.3232, 0.1737, 0.8537], ["La", 0.8238, 0.6965, 0.5504], ["O", 0.4106, 0.9528, 0.6607], ["Hf", 0.9964, 0.9546, 0.5488], ["O", 0.033, 0.7805, 0.547], ["O", 0.0122, 0.4934, 0.5842], ["O", 0.5232, 0.7343, 0.7848], ["O", 0.5668, 0.216, 0.9664], ["O", 0.2252, 0.5616, 0.6281], ["O", 0.9969, 0.0294, 0.4898], ["O", 0.8162, 0.9145, 0.5499], ["Hf", 0.0238, 0.1434, 0.9012], ["La", 0.8558, 0.277, 0.8206], ["O", 0.8487, 0.1679, 0.8871], ["O", 0.4135, 0.7908, 0.8637], ["La", 0.2188, 0.6879, 0.5564], ["Hf", 0.5111, 0.8521, 0.6153], ["O", 0.4728, 0.0576, 0.8709], ["O", 0.4192, 0.4611, 0.6647], ["La", 0.632, 0.7914, 0.909], ["O", 0.4589, 0.2852, 0.8729], ["O", 0.506, 0.2108, 0.5327], ["Hf", 0.3051, 0.5905, 0.6891], ["O", 0.7247, 0.7129, 0.4852], ["O", 0.3749, 0.3833, 0.4538], ["O", 0.0502, 0.7365, 0.9529], ["La", 0.329, 0.6443, 0.8055], ["La", 0.174, 0.8847, 0.6798], ["O", 0.149, 0.0492, 0.5628], ["O", 0.1199, 0.7001, 0.8673], ["O", 0.6563, 0.9069, 0.8452], ["O", 0.6939, 0.9783, 0.9457], ["O", 0.7295, 0.9119, 0.7366], ["La", 0.3583, 0.0963, 0.5625], ["Hf", 0.3427, 0.1254, 0.6863], ["Hf", 0.5192, 0.4494, 0.8636], ["Hf", 0.6693, 0.0936, 0.7408], ["O", 0.837, 0.6941, 0.8916], ["La", 0.9672, 0.6183, 0.8082], ["O", 0.2288, 0.5432, 0.9504], ["O", 0.8709, 0.8586, 0.9821], ["O", 0.6416, 0.1099, 0.4498], ["Hf", 0.7882, 0.9001, 0.8017], ["O", 0.0342, 0.9674, 0.9066], ["O", 0.2939, 0.2814, 0.7139], ["Hf", 0.0372, 0.562, 0.6464], ["O", 0.1971, 0.0913, 0.6491], ["O", 0.3369, 0.504, 0.746], ["O", 0.4251, 0.2295, 0.6261], ["Hf", 0.3391, 0.4078, 0.6072], ["O", 0.5235, 0.1596, 0.7012], ["O", 0.6573, 0.3524, 0.664], ["O", 0.1213, 0.5115, 0.7025], ["Hf", 0.9887, 0.8018, 0.8922], ["La", 0.1605, 0.4422, 0.8882], ["La", 0.6892, 0.0837, 0.5334], ["O", 0.6203, 0.5825, 0.8911], ["O", 0.5379, 0.4806, 0.8018], ["La", 0.6408, 0.1564, 0.9039], ["O", 0.0259, 0.2841, 0.7538], ["La", 0.5119, 0.8276, 0.7179], ["O", 0.518, 0.5534, 0.4808], ["O", 0.9988, 0.2857, 0.9475], ["O", 0.4708, 0.7672, 0.9595], ["La", 0.1014, 0.0592, 0.7779], ["O", 0.5025, 0.9711, 0.4921], ["O", 0.2798, 0.9437, 0.953], ["O", 0.7867, 0.7214, 0.7872], ["O", 0.5289, 0.0057, 0.7707], ["O", 0.3523, 0.5266, 0.8668], ["O", 0.7417, 0.1058, 0.679], ["O", 0.0396, 0.1714, 0.8378], ["O", 0.3786, 0.8379, 0.5694], ["La", 0.8513, 0.3513, 0.7096], ["O", 0.8172, 0.4864, 0.7766], ["La", 0.8452, 0.9101, 0.6709], ["O", 0.8638, 0.876, 0.45], ["Hf", 0.4624, 0.9335, 0.8271], ["O", 0.5724, 0.0264, 0.5974], ["O", 0.2693, 0.2744, 0.8031], ["La", 0.6125, 0.5646, 0.6375], ["O", 0.7576, 0.2691, 0.4903], ["O", 0.2902, 0.743, 0.7253], ["O", 0.9763, 0.2619, 0.5612], ["O", 0.2059, 0.2598, 0.493], ["O", 0.9484, 0.8578, 0.8284], ["Hf", 0.6121, 0.1893, 0.6387], ["Hf", 0.7913, 0.5087, 0.8994], ["O", 0.1289, 0.6242, 0.4548], ["La", 0.6003, 0.3936, 0.526], ["O", 0.8095, 0.0799, 0.7878], ["Hf", 0.661, 0.5976, 0.7755], ["O", 0.9628, 0.0122, 0.6129], ["O", 0.0182, 0.7365, 0.6484], ["O", 0.6384, 0.6353, 0.9875], ["O", 0.802, 0.4666, 0.9591], ["O", 0.3863, 0.3727, 0.9821], ["O", 0.6986, 0.3693, 0.87], ["O", 0.2019, 0.2283, 0.8959], ["O", 0.6551, 0.8087, 0.6563], ["O", 0.4328, 0.7038, 0.6536], ["Hf", 0.0697, 0.162, 0.6118], ["O", 0.2609, 0.0211, 0.7293], ["La", 0.2807, 0.7561, 0.9249], ["La", 0.5027, 0.3672, 0.7288], ["O", 0.2976, 0.7557, 0.487], ["O", 0.0119, 0.9376, 0.7201], ["O", 0.2522, 0.4833, 0.5482], ["O", 0.2893, 0.0107, 0.8217]]}, "definitions": "The barrier for holes is the channel's valence edge less the insulator's, and that for electrons is the insulator's conduction edge less the channel's. By our own rule, the glass's valence edge passes over one filled level for every 20 anions, which in oxides usually puts it 0.2 to 0.7 eV under the highest, and with nitrogen can put it further. Its conduction edge passes over up to as many empty levels that are spread over fewer than ten atoms.", "run_times": ["r²SCAN and HSE06 on the channel's crystal in our DFT code (8 atoms): 120 s on 16 vCPUs (Intel Xeon).", "melt, quench and vibrations of the glass with PET-MAD, 6 runs (99 atoms): 818 to 2,254 s each on 4 vCPUs (AMD EPYC, Intel Xeon).", "r²SCAN relaxation of the glass in our DFT code, 6 runs (99 atoms): 129 to 934 s each on 16 vCPUs (AMD EPYC, Intel Xeon).", "levels of the glass in our DFT code, once with HSE06 and twice with dielectric-dependent PBE0, 6 runs (99 atoms): 466 to 1,230 s each on 16 vCPUs (AMD EPYC, Intel Xeon).", "melt and quench of the insulator on the channel with PET-MAD, 10 runs (214 atoms): 707 to 1,330 s each on 16 vCPUs (AMD EPYC, Intel Xeon).", "r²SCAN relaxation of the stack in our DFT code, 10 runs (214 atoms): 300 to 635 s each on 16 vCPUs (AMD EPYC, Intel Xeon)."]}